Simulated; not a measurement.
{"formula": "MgPd2Ga4", "space_group": "P4_2/mnm", "property": "orbital make-up of the electronic states", "method": {"name": "r²SCAN, with Löwdin's projections of the states", "program": "our DFT code", "known_error": "In our tests on 61 crystals, our DFT code and VASP agreed within 0.05 eV on a centre and 1 point on a share nine times in ten, but another choice of orbitals often changes a share by 10 to 60% of itself, and typically moves a centre by 0.1 eV, or by 0.3 for an early metal's d and 0.7 for a metal's p."}, "notes": ["Our DFT code projects the states on free atoms' orbitals, made orthogonal by Löwdin's method, and our own script averages over energy, so counts and shares are approximate.", "A shell's centre is the mean energy of the middle 80% of its filled states, over all its element's atoms, and its marks are the means around their 10% and 90% points. Its count includes its share of the bonds, so a formally empty shell has one too.", "Energies are from the Fermi level, and states are counted down to −12 eV, or −17 for Ga 4s and Ga 4p. A shell may have gaps between its marks, so its centre is a mean and needn't be a level. Weight in a distant band can pull a mark far out, and the centre too.", "Densities of states are of both spins, and are converged to about 5%, except beside narrow peaks and in dips. Those at the Fermi level are averaged over about 0.1 eV, so beside a steep edge they take in its tail.", "The rest of the states lies in shells that aren't named, such as most elements' outer s, or in no orbital, as between the atoms. Most metals' empty p shells aren't projected on, so their neighbours' counts and shares take in part of that weight."], "structure": {"cell": {"a": 8.72, "c": 3.088}, "sites": [["Mg", "2a", 0, 0, 0], ["Pd", "4f", 0.3076, 0.3076, 0], ["Ga", "8i", 0.1901, 0.5699, 0]], "relaxed_in": "r²SCAN", "starting_structure": "a calculated one from the Alexandria database"}, "values": {"filled_shells": {"Pd 4d": {"electrons_per_atom": 9.3, "centre_eV": -3.87, "lower_mark_eV": -5.5, "upper_mark_eV": -2.3}, "Ga 4s": {"electrons_per_atom": 1.2, "centre_eV": -6.08, "lower_mark_eV": -9.6, "upper_mark_eV": -1.1}, "Ga 4p": {"electrons_per_atom": 2.1, "centre_eV": -3.84, "lower_mark_eV": -8.3, "upper_mark_eV": -0.7}}, "states_at_the_fermi_level_per_eV_per_atom": 0.31, "mean_states_per_eV_per_atom_in_ranges_from_the_fermi_level": {"−1.5 to 0 eV": 0.38, "−0.3 to 0 eV": 0.32, "0 to 0.3 eV": 0.28, "0 to 1.5 eV": 0.25}, "shares_at_the_fermi_level_percent": {"Ga 4p": 51, "Ga 4s": 21, "Pd 4d": 14, "the rest": 13}, "states_at_the_fermi_level_per_eV_per_atom_of_its_element": {"Pd 4d": 0.16, "Ga 4s": 0.12, "Ga 4p": 0.28}}, "ground_state": {"method": "r²SCAN", "program": "our DFT code", "energy_above_hull_meV_per_atom": 54, "magnetic_order": "none"}, "notes_on_the_results": {"notes": ["Within 1.5 eV of the Fermi level the density of states, per eV and atom and averaged over about 0.1 eV, is highest (0.45) at −1.05 eV. Within 1.5 eV of the Fermi level it is lowest (0.098) at +0.60 eV."]}, "run_times": {"this_property": ["Our DFT code, r²SCAN single point with density of states (14 atoms, 192 k-points, 1,344-point k-mesh for the density of states): 18 s on 16 vCPUs (AMD EPYC)."]}}